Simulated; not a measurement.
{"formula": "ZrTi4Co5", "space_group": "P4/mmm", "property": "magnetocrystalline anisotropy and orbital moments", "method": {"name": "r²SCAN with spin–orbit coupling, in the projected form, by second variation, summed by tetrahedra", "program": "dft", "known_error": "On 20 ferromagnetic metals in our tests, given their measured structures and orders, it had the measured easy direction for 16 and the anisotropy constant within a factor of two for 10, but another order can reverse its sign. r²SCAN has no unique form for spins that can tilt. On 60 random magnets with small cells, in the DFT code but with smearing, older PAW data and coarser k-meshes, the spin–orbit part in its multicollinear form, which we trust less, differed from the projected form's by a median of 21%, and had the other sign for 6. In the projected form, second variation came within 10% of self-consistent runs for 56 of the 58 of those that had both."}, "notes": ["The anisotropy is for 0 K, and includes the dipolar energy. We haven't tested the orbital moments against measurements.", "An element's sites are numbered as they come in the structure.", "The remaining notes are on the crystal's structure and ground state.", "r²SCAN puts the magnetic metals Cr, Fe and Co too low in energy beside many of their compounds, so one that has been made can seem unstable, most of all where that element is among its competing phases.", "r²SCAN can give a metal moments that are too large, or that the real one lacks, and can choose the wrong order."], "caution": "The crystal's structure or ground state is in some doubt; see the notes after the results.", "structure": {"cell": {"a": 3.022, "c": 15.266}, "sites": [["Zr", "1a", 0, 0, 0], ["Ti", "2g", 0, 0, 0.208], ["Ti", "2g", 0, 0, 0.4028], ["Co", "1d", 0.5, 0.5, 0.5], ["Co", "2h", 0.5, 0.5, 0.1158], ["Co", "2h", 0.5, 0.5, 0.3061]], "relaxed_in": "r²SCAN", "starting_structure": "a calculated one from the Alexandria database"}, "values": {"anisotropy_constant_MJ_per_m3": -0.094, "anisotropy_energy_meV_per_magnetic_atom": -0.016, "easy_plane_at_right_angles_to": "c", "direction_is_clear_of_the_k_point_error": true, "field_that_turns_it_out_of_the_plane_T": 0.61, "spin_magnetisation_T": 0.39, "orbital_moments_μB": {"spins along c": {"Zr": -0.005, "Ti1": -0.011, "Ti2": -0.013, "Co1": 0.044, "Co2": 0.047, "Co3": 0.044}, "spins along a": {"Zr": -0.004, "Ti1": -0.013, "Ti2": -0.012, "Co1": 0.045, "Co2": 0.049, "Co3": 0.044}}}, "ground_state": {"method": "r²SCAN", "program": "dft", "energy_above_hull_meV_per_atom": 17, "magnetic_order": "ferromagnetic", "kind_of_order_is_decided_in_this_method": false}, "notes_on_the_results": {"notes": ["Spin–orbit coupling is added to the collinear state by second variation. In r²SCAN the spin moments within atomic spheres are Ti1 −0.30, Ti2 −0.31, Co1 1.46, Co2 1.41, Co3 1.42 μB. The magnetic atoms are taken to be those of Co1, Co2 and Co3.", "The spins lie in the plane at right angles to c. Along c they cost 0.0164 meV per magnetic atom more, so K = −0.094 MJ/m³, to within about 0.003 from the k-points and how they are summed.", "In meV per magnetic atom, the energy along a less that along c is made of −0.0171 from spin–orbit coupling in second variation with smearing, −0.0003 from removing the smearing and +0.0009 from the dipolar fields between the atoms (without a sample's shape). Half the change in each element's spin–orbit energy is Zr +0.0010, Ti −0.0008, Co −0.0171. That splits what two elements cause together equally between them, and would add up to the first part if second order were exact.", "Orbital moments are means over a site's atoms, projected on orthogonalised (Löwdin) atomic orbitals, in second variation, and positive where parallel to the atom's spin.", "As a magnet it has no easy axis, and so no magnetic hardness.", "The dipolar part is summed over the spin density of the run without spin–orbit coupling. It leaves out each atom's field on itself, taking an atom to be all the points that lie nearest to it. With touching spheres as the atoms, it would be +0.0013 meV per magnetic atom, in place of +0.0009.", "In its projected form, r²SCAN sees the spin density only along the direction that is being tested, so a tilt of the spins away from that direction has no exchange field.", "The finest k-mesh has 2,304 points. The directions' energies are summed on it by tetrahedra, which have no smearing but converge more slowly with the k-mesh. The density, the spin and orbital moments and the elements' shares have a Gaussian smearing of 0.1 eV. The PAW data and the cutoff, of 561 eV, are the defaults of the DFT code.", "The remaining notes are on the crystal's structure and ground state.", "The magnetic order is undecided, since the lowest states are too close to rank with confidence."]}, "run_times": {"this_property": ["r²SCAN single point (10 atoms, 288 k-points, spin-polarised): 47 s on 4 vCPUs (Intel Xeon).", "NumPy and SciPy, dipolar sum over the spin density: 9 s on 4 vCPUs (Intel Xeon).", "r²SCAN single point with force-theorem magnetic anisotropy, continued from the converged state (10 atoms, 288 k-points, 2,304-point k-mesh for the non-self-consistent bands, spin-polarised): 8.4 min on 4 vCPUs (Intel Xeon).", "Together these used 37 vCPU-minutes."]}}